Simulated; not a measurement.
{"formula": "AgAsS2", "space_group": "P2_1/c", "property": "orbital make-up of the electronic states", "method": {"name": "r²SCAN+rVV10, with Löwdin's projections of the states", "program": "our DFT code", "known_error": "In our tests on 61 crystals, our DFT code and VASP agreed within 0.05 eV on a centre and 1 point on a share nine times in ten, but another choice of orbitals often changes a share by 10 to 60% of itself, and typically moves a centre by 0.1 eV, or by 0.3 for an early metal's d and 0.7 for a metal's p."}, "notes": ["Our DFT code projects the states on free atoms' orbitals, made orthogonal by Löwdin's method, and our own script averages over energy, so counts and shares are approximate.", "A shell's centre is the mean energy of the middle 80% of its filled states, over all its element's atoms, and its marks are the means around their 10% and 90% points. Its count includes its share of the bonds, so a formally empty shell has one too.", "Energies are from the valence-band top, and states are counted down to −12 eV, or −17 for As 4s, As 4p and S 3p. A shell may have gaps between its marks, so its centre is a mean and needn't be a level. Weight in a distant band can pull a mark far out, and the centre too.", "The shares of the highest filled and the lowest empty state are means over any states that are degenerate with them. Those within 0.3 eV can differ, since a flatter band nearby can outweigh that state.", "The rest of the states lies in shells that aren't named, such as most elements' outer s, or in no orbital, as between the atoms. Most metals' empty p shells aren't projected on, so their neighbours' counts and shares take in part of that weight.", "The remaining notes are on the crystal's structure and ground state.", "r²SCAN+rVV10 puts Cu's and Ag's filled d levels too high, so such a compound's gap is typically 0.6 to 1.1 eV too narrow, and can close."], "caution": "The crystal's structure or ground state is in some doubt; see the notes after the results.", "structure": {"cell": {"a": 5.824, "b": 5.658, "c": 11.373, "beta": 84.67}, "sites": [["Ag", "2a", 0, 0, 0], ["Ag", "2c", 0, 0, 0.5], ["As", "4e", 0.4372, 0.2297, 0.154], ["S", "4e", 0.0521, 0.2438, 0.1647], ["S", "4e", 0.4785, 0.134, 0.3453]], "relaxed_in": "r²SCAN+rVV10", "starting_structure": "a calculated one from the Alexandria database"}, "values": {"filled_shells": {"Ag 4d": {"electrons_per_atom": 9.8, "centre_eV": -3.69, "lower_mark_eV": -5.1, "upper_mark_eV": -2.4}, "As 4s": {"electrons_per_atom": 1.8, "centre_eV": -10.89, "lower_mark_eV": -15.5, "upper_mark_eV": -2.9}, "As 4p": {"electrons_per_atom": 2.8, "centre_eV": null, "lower_mark_eV": null, "upper_mark_eV": -1.8}, "S 3p": {"electrons_per_atom": 4.5, "centre_eV": -3.2, "lower_mark_eV": -6.7, "upper_mark_eV": -0.9}}, "shares_within_0.3_eV_of_the_valence_band_top_percent": {"S 3p": 58, "Ag 4d": 30, "As 4p": 2, "As 4s": 1, "the rest": 10}, "shares_within_0.3_eV_of_the_conduction_band_bottom_percent": {"As 4p": 51, "S 3p": 26, "As 4s": 5, "Ag 4d": 1, "the rest": 17}, "shares_of_the_highest_filled_state_percent": {"S 3p": 58, "Ag 4d": 31, "As 4p": 1, "As 4s": 1, "the rest": 9}, "shares_of_the_lowest_empty_state_percent": {"As 4p": 53, "S 3p": 23, "As 4s": 5, "the rest": 19}}, "ground_state": {"method": "r²SCAN+rVV10", "program": "our DFT code", "energy_above_hull_meV_per_atom": 82, "magnetic_order": "none"}, "notes_on_the_results": {"notes": ["Part of As 4p lies far down, among the s bands, which pull its lower mark down to −12.7 eV, and can pull its centre too, which comes out at −4.99 eV, so neither is given as a value.", "The remaining notes are on the crystal's structure and ground state.", "The crystal lies 82 meV per atom above another structure of this formula, a measured one (COD 9008166) in space group R-3."]}, "run_times": {"this_property": ["Our DFT code, r²SCAN+rVV10 single point with density of states (16 atoms, 75 k-points, 500-point k-mesh for the density of states): 81 s on 16 vCPUs (Intel Xeon)."]}}